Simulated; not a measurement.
{"material": "amorphous B₀.₉Hf₀.₁O₀.₉₄N₀.₄ on 4H-SiC", "family": "amorphous insulators on GaN and silicon carbide", "design": {"channel": "4H-SiC", "host": "B", "guest": "Hf", "share": 0.1, "nitrogen": 0.3}, "what": "one cell of amorphous B₀.₉Hf₀.₁O₀.₉₄N₀.₄", "formula": "Hf6B51N23O54", "method": "Quenched from the melt with the learned potential PET-MAD, which also gave the vibrations, and relaxed with its cell in r²SCAN (our DFT code). The gap with vibrations is from one snapshot, so its difference from the gap at rest is noisy. A gap is at Γ. It passes over one filled level for every 20 anions, and up to as many empty ones that are spread over fewer than ten atoms. The optical permittivity is from r²SCAN in VASP.", "check_against_measurements": {"summary": "Barriers for holes were compared with 18 photoemission values from three groups, mostly of simple oxides on GaN. A change of insulator within one group's values was 0.63 eV off, against 1.03 eV for predicting no change, but among the metal oxides alone it was hardly better than predicting no change. Barriers for electrons failed the same check (1.6 eV off, no better than no change), and oxynitrides, the interface's own dipole and the other properties are unchecked.", "properties": {"barrier for holes": {"bar": "missed, with an error in a change of 0.63 eV, where 0.5 was allowed and predicting no change gives 1.03", "least_change_taken_as_resolved": "0.65 eV"}}, "failed": {"barrier for electrons": "an error in a change of 1.63 eV, against a bar of 0.50 and 1.60 for predicting no change"}}, "known_limit": "Against 12 measured cases on GaN and SiC, ten of this method's conduction edges were within about 0.8 eV, as often high as low. MgO's was about 3 eV too low, and that of an oxide of Al and Ti 1.5 eV too high. So a change in the barrier for electrons between insulators was no better than predicting none.", "caveats": ["By our own rule, a cell is partly crystallised if its cations' strongest Bragg peak is over half a perfect crystal's. Glassy ones have 0.15 to 0.4 of it, and some lie between.", "The hybrid's gaps of these glasses can miss those of real films by about 2 eV either way. Silica's is 9.9 eV against a measured 8.9 (Afanas'ev and Stesmans, 2000), and MgO's barriers on GaN are 2.3 eV for holes and 0.1 for electrons, against a measured 1.2 and 2.8 (Supardan and colleagues, 2019)."], "quench_ps": 13.8, "partly_crystallised": false, "density_g_cm3": 2.669, "optical_permittivity_zz": 2.492, "gap_ev": {"r2scan": 5.125, "hse06": 5.721, "dielectric_dependent_pbe0": 7.829, "dielectric_dependent_pbe0_with_vibrations": 7.781}, "cations": {"B": {"anions_around": 2.941, "median_bond_angstrom": 1.385}, "Hf": {"anions_around": 5.667, "median_bond_angstrom": 2.078}}, "largest_force_left_ev_angstrom": 0.041, "structure_from_learned_potential": {"lattice_angstrom": [[12.151, 0.0, 0.0], [0.0, 12.151, 0.0], [0.0, 0.0, 12.151]], "sites_fractional": [["B", 0.4462, 0.7433, 0.784], ["O", 0.983, 0.9639, 0.1962], ["O", 0.4749, 0.5961, 0.2572], ["B", 0.075, 0.1995, 0.0261], ["B", 0.6851, 0.0212, 0.7165], ["O", 0.5866, 0.4661, 0.6072], ["O", 0.9903, 0.275, 0.0274], ["N", 0.2758, 0.001, 0.2033], ["O", 0.5412, 0.7603, 0.7274], ["N", 0.8984, 0.7054, 0.7243], ["B", 0.7051, 0.8383, 0.0834], ["O", 0.2397, 0.5984, 0.2922], ["B", 0.2741, 0.5995, 0.3985], ["B", 0.1308, 0.8753, 0.0047], ["B", 0.9933, 0.6516, 0.7288], ["O", 0.4079, 0.8219, 0.8613], ["B", 0.9341, 0.6797, 0.2472], ["B", 0.9977, 0.9348, 0.8459], ["B", 0.9517, 0.8431, 0.4605], ["O", 0.8651, 0.0493, 0.0699], ["B", 0.4092, 0.9739, 0.4958], ["B", 0.8141, 0.6754, 0.0851], ["O", 0.1699, 0.009, 0.3823], ["O", 0.9803, 0.7799, 0.2505], ["Hf", 0.2697, 0.9357, 0.8606], ["B", 0.2427, 0.9744, 0.6105], ["N", 0.7377, 0.7816, 0.7528], ["B", 0.8875, 0.0781, 0.7479], ["Hf", 0.2499, 0.3744, 0.9414], ["N", 0.4667, 0.4768, 0.8166], ["B", 0.6306, 0.8285, 0.7431], ["O", 0.1391, 0.0003, 0.5727], ["O", 0.5118, 0.7297, 0.3958], ["N", 0.1011, 0.9131, 0.8955], ["N", 0.5513, 0.6269, 0.9335], ["B", 0.6451, 0.1866, 0.123], ["O", 0.6412, 0.5912, 0.3615], ["B", 0.3861, 0.1712, 0.8353], ["O", 0.0666, 0.15, 0.4742], ["N", 0.2624, 0.4983, 0.8084], ["N", 0.2642, 0.1681, 0.2772], ["B", 0.6954, 0.2335, 0.9416], ["O", 0.9827, 0.3202, 0.4558], ["O", 0.8055, 0.7877, 0.1014], ["N", 0.7361, 0.6153, 0.6153], ["N", 0.7441, 0.4252, 0.4153], ["O", 0.8867, 0.1904, 0.7226], ["O", 0.0925, 0.4251, 0.9505], ["Hf", 0.344, 0.5394, 0.1805], ["B", 0.6414, 0.6729, 0.9928], ["B", 0.8028, 0.9928, 0.4537], ["N", 0.8953, 0.9291, 0.4423], ["N", 0.3795, 0.2887, 0.8465], ["B", 0.9684, 0.0411, 0.1142], ["B", 0.3716, 0.5448, 0.7971], ["B", 0.851, 0.7992, 0.7878], ["O", 0.4714, 0.1227, 0.7747], ["B", 0.6617, 0.5427, 0.612], ["B", 0.1266, 0.0561, 0.4758], ["B", 0.6603, 0.4821, 0.3511], ["O", 0.6675, 0.4996, 0.8279], ["O", 0.9814, 0.0317, 0.7867], ["N", 0.6401, 0.2867, 0.5384], ["Hf", 0.4438, 0.761, 0.0171], ["O", 0.9843, 0.5561, 0.511], ["N", 0.5418, 0.302, 0.7182], ["O", 0.7955, 0.3594, 0.7804], ["B", 0.767, 0.0328, 0.1222], ["B", 0.2273, 0.0519, 0.298], ["O", 0.0568, 0.8272, 0.0769], ["O", 0.9058, 0.8659, 0.8558], ["O", 0.6344, 0.1214, 0.6735], ["B", 0.6098, 0.3109, 0.2639], ["B", 0.5402, 0.6391, 0.3347], ["O", 0.5932, 0.4193, 0.283], ["B", 0.9165, 0.5007, 0.1465], ["B", 0.6912, 0.3219, 0.4412], ["N", 0.8912, 0.6187, 0.1553], ["N", 0.1808, 0.3066, 0.4181], ["O", 0.9254, 0.6288, 0.3508], ["O", 0.342, 0.1499, 0.0795], ["O", 0.343, 0.647, 0.0665], ["O", 0.0047, 0.7534, 0.4861], ["Hf", 0.9112, 0.4506, 0.3995], ["B", 0.7299, 0.1503, 0.3002], ["O", 0.4123, 0.8706, 0.1366], ["B", 0.5623, 0.5355, 0.8633], ["O", 0.5825, 0.2697, 0.1645], ["B", 0.3036, 0.114, 0.1768], ["B", 0.4605, 0.3566, 0.7958], ["N", 0.2474, 0.8847, 0.0286], ["B", 0.4108, 0.7609, 0.4341], ["B", 0.2452, 0.4062, 0.4078], ["O", 0.7232, 0.9875, 0.5316], ["O", 0.2574, 0.9116, 0.6995], ["B", 0.0049, 0.3856, 0.0055], ["O", 0.6128, 0.9402, 0.7395], ["O", 0.3139, 0.4168, 0.0791], ["B", 0.7817, 0.6889, 0.6888], ["B", 0.1728, 0.5514, 0.7757], ["O", 0.3264, 0.6858, 0.4477], ["B", 0.0065, 0.857, 0.1712], ["B", 0.2535, 0.2697, 0.3291], ["B", 0.8178, 0.2491, 0.7882], ["O", 0.3802, 0.6543, 0.7677], ["O", 0.3313, 0.025, 0.5577], ["N", 0.6152, 0.7784, 0.042], ["O", 0.6442, 0.1646, 0.0131], ["B", 0.0767, 0.2596, 0.4523], ["O", 0.2525, 0.5039, 0.4603], ["O", 0.6773, 0.3438, 0.9398], ["B", 0.7154, 0.4034, 0.8502], ["O", 0.7428, 0.6226, 0.0159], ["O", 0.6986, 0.9476, 0.1117], ["O", 0.3947, 0.866, 0.4693], ["O", 0.0556, 0.0993, 0.0784], ["N", 0.1808, 0.2208, 0.9827], ["B", 0.5468, 0.1832, 0.7238], ["O", 0.7752, 0.0871, 0.3841], ["O", 0.7642, 0.1869, 0.867], ["N", 0.6665, 0.2418, 0.3466], ["B", 0.5935, 0.3517, 0.6237], ["O", 0.3138, 0.3724, 0.3175], ["O", 0.9361, 0.4401, 0.2397], ["B", 0.2744, 0.1499, 0.9865], ["O", 0.4967, 0.0392, 0.463], ["B", 0.9751, 0.6479, 0.4537], ["O", 0.7942, 0.0156, 0.7347], ["N", 0.0873, 0.6028, 0.7398], ["B", 0.3092, 0.9128, 0.1265], ["Hf", 0.6301, 0.1179, 0.4943], ["N", 0.3153, 0.0937, 0.8893], ["N", 0.722, 0.1249, 0.1889], ["O", 0.9255, 0.4572, 0.044]]}, "structure_after_r2scan": {"lattice_angstrom": [[11.109, -0.476, -0.532], [-0.476, 12.283, -0.256], [-0.532, -0.256, 12.86]], "sites_fractional": [["B", 0.4604, 0.7077, 0.8205], ["O", 0.9928, 0.9716, 0.1871], ["O", 0.432, 0.5833, 0.2517], ["B", 0.0935, 0.1985, 0.0238], ["B", 0.6874, 0.0196, 0.7002], ["O", 0.5771, 0.4521, 0.5991], ["O", 0.0137, 0.2792, 0.0344], ["N", 0.2789, 0.9956, 0.2207], ["O", 0.5037, 0.7732, 0.7382], ["N", 0.8975, 0.7152, 0.7498], ["B", 0.7069, 0.8367, 0.0912], ["O", 0.1795, 0.5892, 0.2148], ["B", 0.2079, 0.6052, 0.3169], ["B", 0.1524, 0.8735, 0.0133], ["B", 0.9789, 0.6428, 0.7658], ["O", 0.4009, 0.7943, 0.8883], ["B", 0.9588, 0.6904, 0.2458], ["B", 0.0095, 0.9352, 0.866], ["B", 0.9651, 0.8649, 0.45], ["O", 0.8569, 0.0707, 0.0871], ["B", 0.4047, 0.9576, 0.4878], ["B", 0.8205, 0.6803, 0.087], ["O", 0.1913, 0.0328, 0.3955], ["O", 0.0078, 0.7944, 0.2478], ["Hf", 0.295, 0.9227, 0.8618], ["B", 0.2529, 0.9838, 0.6195], ["N", 0.7249, 0.7885, 0.7539], ["B", 0.9051, 0.0816, 0.7788], ["Hf", 0.289, 0.3574, 0.9354], ["N", 0.4718, 0.4637, 0.7974], ["B", 0.6088, 0.8306, 0.7315], ["O", 0.1509, 0.0259, 0.5723], ["O", 0.4712, 0.7139, 0.3957], ["N", 0.1217, 0.9003, 0.9065], ["N", 0.5615, 0.6447, 0.8807], ["B", 0.6304, 0.1955, 0.1273], ["O", 0.6082, 0.583, 0.3724], ["B", 0.4125, 0.1581, 0.8404], ["O", 0.0655, 0.1613, 0.4735], ["N", 0.2459, 0.4589, 0.8066], ["N", 0.2631, 0.1694, 0.2641], ["B", 0.6873, 0.2421, 0.9525], ["O", 0.9779, 0.3296, 0.4467], ["O", 0.8155, 0.7915, 0.1111], ["N", 0.7214, 0.6268, 0.6181], ["N", 0.7364, 0.4332, 0.4165], ["O", 0.9126, 0.1943, 0.7775], ["O", 0.1602, 0.431, 0.031], ["Hf", 0.3119, 0.5153, 0.1389], ["B", 0.6387, 0.6845, 0.9717], ["B", 0.8246, 0.0115, 0.4448], ["N", 0.9149, 0.9489, 0.418], ["N", 0.4021, 0.2733, 0.8402], ["B", 0.9727, 0.0479, 0.1135], ["B", 0.3615, 0.5203, 0.7916], ["B", 0.844, 0.8062, 0.8048], ["O", 0.4968, 0.1145, 0.7788], ["B", 0.6505, 0.54, 0.6056], ["B", 0.1366, 0.0751, 0.4786], ["B", 0.6315, 0.4769, 0.3626], ["O", 0.6909, 0.499, 0.8345], ["O", 0.0047, 0.0326, 0.8161], ["N", 0.6513, 0.2849, 0.5348], ["Hf", 0.4203, 0.7714, 0.0475], ["O", 0.9817, 0.5853, 0.5096], ["N", 0.5493, 0.2915, 0.7033], ["O", 0.8247, 0.36, 0.82], ["B", 0.756, 0.0403, 0.1362], ["B", 0.2378, 0.0588, 0.3056], ["O", 0.0681, 0.8369, 0.0793], ["O", 0.8991, 0.8775, 0.8787], ["O", 0.6427, 0.1192, 0.6594], ["B", 0.5846, 0.3042, 0.2724], ["B", 0.5001, 0.626, 0.3365], ["O", 0.5479, 0.402, 0.3053], ["B", 0.9275, 0.5081, 0.1558], ["B", 0.6897, 0.3244, 0.4408], ["N", 0.9001, 0.6243, 0.1575], ["N", 0.1723, 0.3073, 0.3848], ["O", 0.9607, 0.6418, 0.3439], ["O", 0.3456, 0.1215, 0.0872], ["O", 0.3403, 0.6287, 0.0419], ["O", 0.0136, 0.7793, 0.4848], ["Hf", 0.9182, 0.4662, 0.3974], ["B", 0.7163, 0.153, 0.3005], ["O", 0.4101, 0.8427, 0.1931], ["B", 0.5763, 0.5364, 0.8384], ["O", 0.5655, 0.2724, 0.1703], ["B", 0.2988, 0.1021, 0.1773], ["B", 0.473, 0.3432, 0.7801], ["N", 0.2802, 0.8863, 0.0468], ["B", 0.3626, 0.7583, 0.3994], ["B", 0.2001, 0.4132, 0.3463], ["O", 0.7659, 0.0153, 0.5326], ["O", 0.2519, 0.9374, 0.7125], ["B", 0.0448, 0.3905, 0.0441], ["O", 0.6038, 0.9347, 0.693], ["O", 0.3946, 0.4108, 0.0531], ["B", 0.7705, 0.6991, 0.6973], ["B", 0.1493, 0.5157, 0.7936], ["O", 0.2537, 0.6997, 0.37], ["B", 0.0208, 0.8668, 0.1684], ["B", 0.2373, 0.2721, 0.2982], ["B", 0.8316, 0.2498, 0.8264], ["O", 0.3629, 0.6287, 0.7802], ["O", 0.3593, 0.0008, 0.5735], ["N", 0.6076, 0.7764, 0.0348], ["O", 0.6313, 0.1805, 0.0219], ["B", 0.0707, 0.2643, 0.437], ["O", 0.1792, 0.5138, 0.3802], ["O", 0.6801, 0.3523, 0.9475], ["B", 0.7334, 0.4062, 0.8685], ["O", 0.7429, 0.6326, 0.007], ["O", 0.6968, 0.9412, 0.1317], ["O", 0.3578, 0.8595, 0.4446], ["O", 0.0672, 0.0993, 0.0699], ["N", 0.2012, 0.2105, 0.9737], ["B", 0.5596, 0.1759, 0.7152], ["O", 0.771, 0.0909, 0.3763], ["O", 0.7519, 0.1896, 0.8829], ["N", 0.6558, 0.2413, 0.3472], ["B", 0.5984, 0.3425, 0.6149], ["O", 0.2645, 0.3808, 0.2598], ["O", 0.9255, 0.4504, 0.2446], ["B", 0.2942, 0.135, 0.9875], ["O", 0.4965, 0.0226, 0.4496], ["B", 0.9889, 0.6709, 0.4507], ["O", 0.801, 0.019, 0.7451], ["N", 0.0534, 0.5689, 0.7817], ["B", 0.3211, 0.9051, 0.1598], ["Hf", 0.6403, 0.1168, 0.4902], ["N", 0.35, 0.0837, 0.9031], ["N", 0.7027, 0.1289, 0.1929], ["O", 0.9579, 0.4594, 0.0656]]}, "run_times": ["r²SCAN and HSE06 on the channel's crystal in our DFT code (8 atoms): 8 s on 16 vCPUs (Intel Xeon).", "melt, quench and vibrations of the glass with PET-MAD, 6 runs (134 atoms): 1,932 to 4,497 s each on 4 vCPUs (AMD EPYC, Intel Xeon).", "r²SCAN relaxation of the glass in our DFT code, 6 runs (134 atoms): 381 to 824 s each on 16 vCPUs (AMD EPYC, Intel Xeon).", "levels of the glass in our DFT code, once with HSE06 and twice with dielectric-dependent PBE0, 6 runs (134 atoms): 260 to 467 s each on 16 vCPUs (AMD EPYC).", "melt and quench of the insulator on the channel with PET-MAD, 10 runs (305 atoms): 695 to 1,688 s each on 16 vCPUs (AMD EPYC, Intel Xeon).", "r²SCAN relaxation of the stack in our DFT code, 10 runs (401 atoms): 182 to 498 s each on 16 vCPUs (AMD EPYC, Intel Xeon)."]}